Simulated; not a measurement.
{"material": "amorphous SiO₂/largely crystalline HfO₂ with an oxide layer of 75% Lu and 25% Dy", "family": "dipole layers between amorphous silica and largely crystalline hafnia", "design": {"dopant": "Dy", "codopant": "Lu", "share": 75}, "added_cations_1e14_per_cm2": {"Dy": 1.81, "Lu": 5.44}, "method": "Learned potentials made this structure. NEP89 quenched the two films, and PET-MAD relaxed them, and then, with every mass set to 25 u, melted the middle of the stack at 5000 K, held it at 3200 K for 4.5 ps, cooled it to 1400 K in 9 ps and then to 100 K, and relaxed it. r²SCAN in our DFT code at 500 eV (PAW, Γ point, dipole correction) then relaxed it for up to 12 steps, towards 0.12 eV/Å. Atoms tagged 0 stayed where the potentials put them, and those tagged 2 moved as one body. The undoped stacks' and crystalline oxides' values were calculated beforehand in our DFT code, with the same PAW files. A threshold shift is the vacuum step of a blank, which is the same stack with a layer of HfO₂, less this stack's. The learned potential is poor for open 4f shells, so it melted Y in place of Dy, and only the DFT relaxation tells the two apart. There Dy is trivalent, with its 4f electrons held in the core, so their levels are left out of the gap.", "check_against_measurements": "This method missed its check: for six elements, differences between mean shifts were 0.32 V off, where 0.25 was allowed and predicting no change gives 0.44. That supports a large change's direction, and not its size. The other quantities are unchecked. Measured with Dy alone, in other stacks: about −0.25 V from a 1 nm cap, of which an unknown share reached the interface (Van Elshocht et al., Journal of Vacuum Science and Technology B 27, 209, 2009). No measured shift was compared for Lu.", "limits": "There is no silicon channel, gate metal or fixed charge, and the layer was put at the interface by hand. The potentials have no explicit long-range electrostatics. PET-MAD's energies favour large dipoles more than r²SCAN's do, so it probably exaggerates differences between layers. The slab's free faces can set its gap. The melt's height is fixed by an assumed volume for each oxide, which the added thickness mostly repeats.", "note": "This is one small glass. Its step scatters from glass to glass by 0.6 to 1.2 V, depending on the layer, so only the mean of many is a prediction. A state's shares are as our DFT code divides it among the atoms, and another division would give other shares.", "caution": "Some of these results are doubtful; see the notes after them.", "zero_of_the_shifts": "The blank only adds HfO₂ to HfO₂, which should shift nothing, yet its vacuum step lies 0.26 ± 0.05 V from that of the stack with no layer, for an unknown cause. So the zero of these shifts is unsure by about that much, and those from the blank were mostly more negative than the measured ones.", "threshold_shift_of_all_cells_V": {"mean": -0.384, "standard_error": 0.072, "cells": 127, "mean_from_the_stack_with_no_layer": -0.117}, "r2SCAN": {"vacuum_step_hafnia_less_silica_eV": -1.133, "slab_gap_eV": 4.377, "highest_filled_state_shares": {"O": 0.95, "Si": 0.0, "Hf": 0.04, "Dy": 0.0, "Lu": 0.01}, "lowest_empty_state_shares": {"O": 0.63, "Si": 0.09, "Hf": 0.09, "Dy": 0.04, "Lu": 0.15}, "threshold_shift_V": -0.511, "largest_force_left_eV_per_angstrom": 0.112, "dopants": {"Dy": {"effective_coordination_number": 5.62, "oxygen_bond_angstrom": 2.271, "share_of_its_oxygens_on_Si": 0.25, "share_of_its_oxygens_on_Hf": 0.83}, "Lu": {"effective_coordination_number": 4.89, "oxygen_bond_angstrom": 2.183, "share_of_its_oxygens_on_Si": 0.45, "share_of_its_oxygens_on_Hf": 0.69}}, "Si_O_Si_bridges": 41, "oxygens_on_one_Si": 14, "O_O_bonds": 0}, "structure_from_the_learned_potentials": {"cell_angstrom": [10.5, 10.5, 29.0], "elements": "O O O O O O Si Si Si O O O Si O Si Si Si Si O O O O O Si O O O Si O O Si O O O Si O O O Si O O Si O O O O O Si Si O Si O O O O O Si O O Si O Si O Si Si Si O O Si O O O O Hf Hf O Hf Hf O O Hf O O O Hf O O O O O O O Hf O Hf O O O O O Hf Hf O O O Hf Hf Hf O Hf O Hf O O O Hf O Hf O O O O O Hf O O O O O Hf O O Hf O Hf O O O Hf O O Hf Hf O Dy Dy Lu O O O O O O O O Lu Lu O Lu O Lu O O Lu", "tags": "11001100000011010001100001110101101101101100000100001011100001010101011112222112122221212122212121222122211211112112121221211112221211111111221211111111111111111111", "positions_angstrom": [[9.515, 6.173, 13.34], [2.842, 4.473, 10.029], [2.245, 6.961, 6.046], [9.739, 0.756, 5.26], [0.138, 0.448, 12.022], [6.802, 10.225, 10.51], [4.377, 3.445, 6.828], [8.325, 4.834, 6.608], [2.793, 5.748, 6.975], [3.972, 4.904, 6.195], [1.731, 2.239, 8.898], [9.006, 8.667, 5.587], [4.447, 1.524, 11.431], [2.978, 6.806, 10.961], [6.05, 4.673, 8.836], [9.243, 1.201, 12.584], [5.438, 9.182, 6.664], [8.047, 7.608, 6.384], [8.058, 1.578, 7.03], [2.965, 2.246, 11.47], [10.488, 8.227, 12.052], [2.16, 9.079, 7.797], [0.265, 2.458, 6.836], [9.608, 6.411, 8.619], [4.755, 3.789, 8.388], [7.097, 3.885, 9.86], [3.978, 8.012, 13.276], [0.74, 9.508, 11.432], [3.973, 8.956, 5.988], [7.228, 8.283, 13.94], [6.451, 1.424, 6.908], [8.342, 2.146, 11.567], [4.781, 0.59, 12.766], [10.213, 9.863, 7.467], [8.48, 9.309, 14.305], [7.54, 4.421, 12.41], [1.187, 9.284, 5.389], [5.277, 5.774, 9.782], [4.66, 1.013, 14.444], [9.506, 5.06, 7.721], [9.482, 5.978, 10.15], [0.031, 7.436, 13.488], [5.422, 9.258, 8.307], [1.712, 4.614, 7.446], [3.032, 2.526, 6.714], [6.487, 8.022, 6.258], [5.645, 2.652, 6.196], [3.621, 5.899, 9.775], [9.346, 2.083, 6.17], [3.34, 6.514, 8.287], [2.411, 8.58, 6.261], [6.914, 4.845, 7.455], [8.306, 10.441, 13.11], [8.411, 7.38, 7.993], [0.484, 9.582, 9.863], [9.872, 8.562, 14.472], [2.032, 3.107, 10.326], [0.404, 7.352, 8.39], [8.251, 6.157, 5.671], [1.647, 2.975, 7.469], [6.047, 0.08, 6.104], [3.484, 8.157, 11.738], [5.942, 1.275, 8.441], [7.08, 3.257, 11.369], [10.173, 9.781, 5.846], [5.686, 10.457, 9.377], [8.738, 3.546, 5.686], [4.358, 0.575, 10.163], [0.667, 8.96, 8.411], [5.599, 2.649, 11.546], [2.313, 9.333, 11.74], [4.816, 8.566, 10.966], [0.325, 1.69, 17.29], [1.874, 4.472, 22.208], [8.871, 4.466, 22.214], [0.122, 0.331, 21.916], [0.127, 7.056, 23.309], [7.043, 8.295, 19.625], [3.695, 4.456, 18.006], [7.125, 5.581, 21.929], [10.121, 3.121, 15.95], [7.125, 0.332, 21.923], [5.376, 5.912, 23.74], [0.106, 3.052, 21.725], [3.623, 1.803, 23.309], [7.839, 6.622, 19.262], [1.872, 0.663, 23.726], [2.172, 9.426, 15.665], [5.37, 3.1, 23.694], [5.796, 4.852, 15.624], [1.882, 8.356, 23.672], [3.641, 8.305, 21.721], [0.118, 1.804, 23.308], [8.786, 4.179, 20.071], [3.632, 7.058, 23.309], [1.152, 3.636, 14.852], [8.878, 8.353, 23.686], [2.9, 6.459, 16.65], [1.878, 5.916, 23.732], [1.865, 3.102, 23.675], [5.377, 9.717, 22.205], [8.637, 5.716, 17.733], [8.874, 0.658, 23.734], [3.626, 0.332, 21.914], [5.382, 8.354, 23.684], [6.37, 8.79, 16.153], [4.832, 5.865, 17.143], [5.376, 4.467, 22.217], [8.534, 1.658, 19.223], [2.971, 7.82, 15.091], [5.735, 2.17, 14.72], [6.794, 3.077, 16.174], [5.368, 0.657, 23.732], [8.093, 9.873, 15.742], [1.871, 4.016, 19.932], [7.121, 1.804, 23.316], [5.165, 7.169, 18.715], [8.873, 9.717, 22.207], [7.598, 7.029, 16.457], [8.88, 5.91, 23.738], [3.631, 3.053, 21.728], [10.317, 4.287, 17.646], [3.629, 5.58, 21.924], [3.585, 8.266, 19.579], [6.154, 1.888, 17.647], [5.321, 9.481, 20.129], [0.153, 9.63, 17.999], [8.864, 3.101, 23.692], [7.119, 3.05, 21.731], [1.875, 9.721, 22.201], [3.756, 9.502, 18.002], [0.123, 5.578, 21.923], [3.769, 3.2, 19.603], [1.9, 9.526, 20.066], [0.246, 8.34, 19.497], [4.981, 7.444, 15.748], [5.403, 4.306, 20.128], [3.312, 1.557, 18.461], [5.078, 0.496, 18.619], [5.387, 1.773, 20.077], [0.121, 8.303, 21.723], [7.129, 7.057, 23.316], [7.048, 3.053, 19.581], [7.131, 8.302, 21.726], [7.4, 5.902, 14.473], [10.386, 2.857, 19.474], [1.933, 0.126, 17.346], [8.45, 1.95, 16.153], [2.031, 7.03, 19.502], [7.079, 4.3, 17.921], [9.89, 2.099, 13.749], [10.316, 6.813, 18.215], [1.464, 7.02, 14.012], [8.523, 4.504, 15.677], [8.845, 9.21, 19.981], [9.613, 4.778, 11.749], [1.57, 2.295, 13.39], [6.758, 9.603, 17.973], [8.909, 0.369, 17.598], [0.79, 3.404, 11.345], [6.106, 9.391, 12.28], [3.122, 1.434, 14.549], [5.197, 10.153, 15.182], [1.652, 5.485, 18.129]]}, "structure_after_r2SCAN": {"cell_angstrom": [10.5, 10.5, 29.0], "elements": "O O O O O O Si Si Si O O O Si O Si Si Si Si O O O O O Si O O O Si O O Si O O O Si O O O Si O O Si O O O O O Si Si O Si O O O O O Si O O Si O Si O Si Si Si O O Si O O O O Hf Hf O Hf Hf O O Hf O O O Hf O O O O O O O Hf O Hf O O O O O Hf Hf O O O Hf Hf Hf O Hf O Hf O O O Hf O Hf O O O O O Hf O O O O O Hf O O Hf O Hf O O O Hf O O Hf Hf O Dy Dy Lu O O O O O O O O Lu Lu O Lu O Lu O O Lu", "tags": "11001100000011010001100001110101101101101100000100001011100001010101011112222112122221212122212121222122211211112112121221211112221211111111221211111111111111111111", "positions_angstrom": [[9.37, 6.104, 13.182], [2.813, 4.467, 10.014], [2.245, 6.961, 6.046], [9.739, 0.756, 5.26], [0.026, 0.447, 11.978], [6.62, 10.321, 10.585], [4.377, 3.445, 6.828], [8.325, 4.834, 6.608], [2.793, 5.748, 6.975], [3.972, 4.904, 6.195], [1.731, 2.239, 8.898], [9.006, 8.667, 5.587], [4.296, 1.514, 11.298], [2.916, 6.791, 10.919], [6.05, 4.673, 8.836], [9.111, 1.137, 12.527], [5.438, 9.182, 6.664], [8.047, 7.608, 6.384], [8.058, 1.578, 7.03], [2.846, 2.264, 11.44], [10.296, 8.233, 11.9], [2.16, 9.079, 7.797], [0.265, 2.458, 6.836], [9.608, 6.411, 8.619], [4.755, 3.789, 8.388], [7.099, 3.874, 9.847], [3.961, 8.036, 13.138], [0.622, 9.511, 11.386], [3.973, 8.956, 5.988], [7.103, 8.193, 13.813], [6.451, 1.424, 6.908], [8.241, 2.124, 11.531], [4.519, 0.568, 12.616], [10.213, 9.863, 7.467], [8.368, 9.202, 14.191], [7.345, 4.356, 12.393], [1.187, 9.284, 5.389], [5.261, 5.752, 9.795], [4.429, 0.969, 14.27], [9.506, 5.06, 7.721], [9.443, 5.987, 10.139], [-0.11, 7.361, 13.287], [5.422, 9.258, 8.307], [1.712, 4.614, 7.446], [3.032, 2.526, 6.714], [6.487, 8.022, 6.258], [5.645, 2.652, 6.196], [3.602, 5.885, 9.766], [9.346, 2.083, 6.17], [3.34, 6.514, 8.287], [2.411, 8.58, 6.261], [6.914, 4.845, 7.455], [8.197, 10.366, 13.028], [8.411, 7.38, 7.993], [0.46, 9.653, 9.819], [9.748, 8.436, 14.341], [1.963, 3.129, 10.304], [0.404, 7.352, 8.39], [8.251, 6.157, 5.671], [1.647, 2.975, 7.469], [6.047, 0.08, 6.104], [3.379, 8.18, 11.632], [5.942, 1.275, 8.441], [6.953, 3.195, 11.33], [10.173, 9.781, 5.846], [5.58, 10.473, 9.372], [8.738, 3.546, 5.686], [4.18, 0.623, 9.994], [0.667, 8.96, 8.411], [5.466, 2.616, 11.412], [2.176, 9.304, 11.737], [4.66, 8.657, 10.818], [-0.076, 1.657, 17.137], [1.394, 4.509, 21.867], [8.392, 4.503, 21.873], [-0.357, 0.368, 21.576], [-0.352, 7.092, 22.969], [6.606, 8.314, 19.327], [3.334, 4.42, 17.664], [6.646, 5.618, 21.589], [9.762, 3.054, 15.759], [6.646, 0.369, 21.582], [4.897, 5.949, 23.4], [-0.373, 3.089, 21.385], [3.144, 1.84, 22.968], [7.596, 6.719, 19.121], [1.393, 0.7, 23.386], [1.876, 9.393, 15.35], [4.891, 3.137, 23.353], [5.471, 4.854, 15.274], [1.403, 8.392, 23.332], [3.162, 8.342, 21.38], [-0.361, 1.841, 22.968], [8.318, 4.258, 19.633], [3.152, 7.095, 22.968], [0.906, 3.637, 14.822], [8.398, 8.39, 23.346], [2.63, 6.497, 16.425], [1.398, 5.953, 23.392], [1.386, 3.139, 23.335], [4.898, 9.754, 21.864], [8.28, 5.632, 17.662], [8.394, 0.694, 23.393], [3.147, 0.369, 21.574], [4.902, 8.391, 23.343], [6.171, 8.7, 15.928], [4.607, 5.788, 16.921], [4.897, 4.504, 21.876], [8.075, 1.707, 19.006], [2.771, 7.805, 14.879], [5.475, 2.162, 14.453], [6.455, 3.095, 15.921], [4.889, 0.694, 23.391], [7.95, 9.759, 15.611], [1.437, 4.035, 19.597], [6.642, 1.841, 22.975], [4.84, 7.173, 18.491], [8.393, 9.754, 21.866], [7.248, 6.94, 16.325], [8.401, 5.947, 23.397], [3.152, 3.09, 21.387], [9.939, 4.251, 17.425], [3.15, 5.616, 21.584], [3.161, 8.246, 19.255], [5.728, 1.965, 17.404], [4.86, 9.512, 19.804], [-0.225, 9.547, 17.656], [8.385, 3.138, 23.351], [6.64, 3.087, 21.39], [1.396, 9.758, 21.86], [3.344, 9.485, 17.692], [-0.356, 5.615, 21.583], [3.308, 3.19, 19.265], [1.454, 9.517, 19.722], [-0.19, 8.304, 19.172], [4.735, 7.422, 15.581], [4.924, 4.316, 19.807], [2.887, 1.546, 18.125], [4.649, 0.505, 18.305], [4.921, 1.765, 19.782], [-0.358, 8.34, 21.383], [6.65, 7.094, 22.975], [6.556, 3.061, 19.262], [6.652, 8.339, 21.385], [7.146, 5.854, 14.268], [9.959, 2.856, 19.176], [1.541, 0.085, 17.045], [8.065, 1.912, 15.995], [1.615, 7.015, 19.191], [6.483, 4.428, 17.633], [9.721, 2.04, 13.71], [9.951, 6.78, 17.874], [1.369, 6.955, 13.69], [8.191, 4.44, 15.49], [8.41, 9.32, 19.606], [9.438, 4.671, 11.645], [1.412, 2.348, 13.355], [6.363, 9.647, 17.692], [8.526, 0.305, 17.478], [0.688, 3.416, 11.279], [5.893, 9.362, 12.304], [2.902, 1.377, 14.499], [5.053, 10.103, 14.9], [1.297, 5.477, 17.774]]}, "notes_on_the_results": {"known_limit": "Where our DFT code holds a lanthanide's 4f shell in the core, it uses pslibrary's PAW files with an added f projector. That projector was set by agreement with VASP, so a repeat in VASP isn't wholly independent. "}, "run_times": ["melt and quench of 2 cells with the learned potential PET-MAD, 64 runs (164 atoms): 2,667 to 5,602 s each on 4 vCPUs (AMD EPYC, Intel Xeon).", "r²SCAN relaxation in our DFT code, 127 runs (164 atoms): 112 to 2,844 s each on 16 vCPUs (AMD EPYC, Intel Xeon).", "HSE06 single point in our DFT code, 4 runs (164 atoms): 563 to 2,771 s each on 16 vCPUs (AMD EPYC, Intel Xeon)."]}